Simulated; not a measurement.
{"formula": "AgCu2PS4", "space_group": "I-42m", "property": "point defect", "of": {"defect": "F on S's site"}, "method": {"name": "HSE06 supercell at one k-point, with the atoms held where r²SCAN left them after a search in PBEsol, and corrected for its size", "program": "VASP 6.6.1, with our DFT code for the band gap and the permittivities, and pydefect 0.10.1 for the correction"}, "notes": ["Charges from +1 to −1 were calculated, in a supercell of 48 atoms whose images lie 10.0 Å apart. There, at one mean-value k-point, away from Γ, VASP relaxed twelve defect structures with PBEsol, and then, with r²SCAN, the best at each charge that the defect held. A relaxation stops, often at its first step in the second functional, once it is predicted to gain under 4 meV more in the first or 8 meV in the second, and that gain is counted. One that runs out of steps may have up to 50 meV left. The size correction (after Kumagai and Oba) uses a static permittivity of 9.8 to 10.0 by axis.", "Only the nearest neighbours are listed, so longer bonds may be left out.", "The remaining notes are on the crystal's structure and ground state.", "r²SCAN puts Cu's and Ag's filled d levels too high, so such a compound's gap is typically 0.6 to 1.1 eV too narrow, and can close."], "caution": "Some of these results are doubtful; see the notes after them.", "structure": {"cell": {"a": 5.503, "c": 9.73}, "sites": [["Ag", "2a", 0, 0, 0], ["Cu", "4d", 0, 0.5, 0.25], ["P", "2b", 0, 0, 0.5], ["S", "8i", 0.2139, 0.2139, 0.3722]], "relaxed_in": "r²SCAN", "starting_structure": "a calculated one from the Alexandria database"}, "values": {"host_band_gap_eV": 2.53, "stable_charges": [1, -1], "transition_levels": [{"charges": "+1/-1", "above_valence_band_eV": 1.26, "below_conduction_band_eV": 1.28}]}, "ground_state": {"method": "r²SCAN", "program": "our DFT code", "energy_above_hull_meV_per_atom": 0, "magnetic_order": "none"}, "notes_on_the_results": {"notes": ["VASP then ran HSE06 on three of the defect's structures and on the perfect cell, with the atoms held. Those are the states that were stable in r²SCAN or might become so, and the hybrid hasn't tested any other charge. The valence-band top is the perfect cell's highest level, moved by r²SCAN's step from its k-point to the true top, and the gap of 2.5 eV is HSE06's by our DFT code.", "As the Fermi level rises through the gap, the defect's charge goes from +1 to −1. (+1/−1) lies 1.26 eV above the valence-band top and 1.28 eV below the conduction-band bottom. It takes more than one electron at once (negative U), and there the charge 0 lies 1.16 eV higher by a hydrogen-like estimate.", "Counting from the valence-band top, the study from r²SCAN's energies, in the same gap, has (+1/−1) at 1.20 eV.", "At a charge of +1, it has 1 P at 1.59 Å, where S had 1 P at 2.08 Å, 2 Cu at 2.30 Å and 1 Ag at 2.55 Å (of which 1 Ag is now 3.36 Å away and 2 Cu are now 3.33 to 3.44 Å away), and lies 0.7 Å off the site, and 2 Cu atoms have moved 0.7 Å away from the defect's site. At a charge of −1, it has 2 Cu at 2.13 Å and 1 Ag at 2.43 Å, where S had 1 P at 2.08 Å, 2 Cu at 2.30 Å and 1 Ag at 2.55 Å (of which 1 P is now 2.92 Å away), and lies 1.1 Å off the site, and one Ag atom has moved 1.1 Å towards the defect's site.", "HSE06 often makes so wide a gap too narrow, by a few tenths of an eV or, in the widest, by over 2 eV, so levels may lie further from one edge or both than is given, and one just inside the true gap may be missed.", "Another form of this crystal is 2 meV per atom lower, so this one may be unstable to a distortion that this supercell can't hold."], "on_the_method": {"known_error": "Twenty donors' levels were 0.13 eV from measured ones on average, but the eight deeper than 0.1 eV were 0.3 off and the worst 1.2."}}, "run_times": {"this_property": ["Our DFT code, r²SCAN single point (8 atoms, 75 k-points): 4 s on 4 vCPUs (AMD EPYC).", "Our DFT code, HSE06 single point with band energies (8 atoms, 75 k-points, bands at 3 k-points): 39 s on 16 vCPUs (AMD EPYC).", "Our DFT code, r²SCAN single point with band energies (8 atoms, 147 k-points, bands at 4 k-points): 10 s on 4 vCPUs (AMD EPYC).", "Our DFT code, r²SCAN DFPT Γ-point phonons, permittivity and Born charges with their ground state (8 atoms, 5×5×5 k-mesh, further k-points of its own for the field's response): 34 s on 16 vCPUs (AMD EPYC).", "pydefect, finite-size charge corrections, 13 runs: 2 to 3 s each on 4 vCPUs (AMD EPYC), summing to 32 s.", "Its runs, timed or not, include those on the perfect crystal, and the semilocal search for the defect's structures."]}}